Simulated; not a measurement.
{"formula": "Ca2Zn", "space_group": "C2/m", "property": "Bader charges", "method": {"name": "r²SCAN, with Bader's analysis of the density", "program": "our DFT code", "known_error": "In our tests on over 100 crystals, our DFT code's and VASP's mean charges of an element differed by 0.01 e in the median, and by about 0.3 e at most, in perchlorates, where our DFT code's match a calculation with all the electrons."}, "notes": ["Sites are numbered by element in the order of the structure's list, and are given only where an element's atoms differ by 0.05 e or more.", "A Bader charge is not an oxidation state: in a salt it's usually smaller, and in an alloy it also counts how the atoms share the space.", "Our own script averages the atoms' charges, and gives any maximum of the density on a bond between two like atoms of a non-metal or metalloid to those atoms.", "Electrons between the atoms, as in an electride, count as an atom's unless the density has a maximum there."], "caution": "The crystal's structure or ground state is in some doubt; see the notes after the results.", "structure": {"cell": {"a": 12.986, "b": 4.097, "c": 8.852, "beta": 125.79}, "sites": [["Ca", "4i", 0.0852, 0, 0.3735], ["Ca", "4i", 0.3254, 0, 0.9178], ["Zn", "4i", 0.3887, 0, 0.3369]], "relaxed_in": "r²SCAN", "starting_structure": "a calculated one from the Alexandria database"}, "values": {"mean_charges_e": {"Ca": 1.04, "Zn": -2.08}, "charges_of_unlike_sites_e": {"Ca1": 1.21, "Ca2": 0.87}, "mean_basin_volumes_Å3": {"Ca": 23.2, "Zn": 49.0}}, "ground_state": {"method": "r²SCAN", "program": "our DFT code", "energy_above_hull_meV_per_atom": 11, "magnetic_order": "none"}, "notes_on_the_results": {"notes": ["The remaining notes are on the crystal's structure and ground state.", "The crystal lies 11 meV per atom above another structure of this formula, one built by analogy with a form of Ba₂Zn, in space group I4/mmm.", "No moments are counted, by the atomic spheres and the net moment, but the run that gives the ground state's energy is spin-polarised, which the real crystal may not be. Its spin density's absolute value adds up to 0.16 μB per atom. Other results here may be for a state without spin."]}, "run_times": {"this_property": ["Our DFT code, r²SCAN single point with Bader charges (6 atoms, 480 k-points, spin-polarised): 46 s on 16 vCPUs (Intel Xeon)."]}}